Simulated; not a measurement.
{"formula": "Sr2CoRh2", "space_group": "Immm", "property": "altermagnetism and spin splitting", "method": {"name": "r²SCAN", "program": "our DFT code", "known_error": "Its classing of a given order agreed with a second analysis for all 137 antiferromagnets in our tests, so it is as sure as the calculated order and structure."}, "notes": ["In the calculated order, spins are opposed in half of the Co–Co pairs at 4.21 Å and in half at 5.50 Å. The real crystal's pattern can be another.", "The remaining notes are on the crystal's structure and ground state.", "r²SCAN puts the magnetic metals Cr, Fe and Co too low in energy beside many of their compounds, so one that has been made can seem unstable, most of all where that element is among its competing phases.", "r²SCAN can give a metal moments that are too large, or that the real one lacks, and can choose the wrong order."], "caution": "The crystal's structure or ground state is in some doubt; see the notes after the results.", "values": {"is_altermagnet": false, "largest_spin_moment_within_a_sphere_μB": 2.05}, "structure": {"cell": {"a": 4.213, "b": 5.504, "c": 9.493}, "sites": [["Sr", "4i", 0, 0, 0.3013], ["Co", "2b", 0, 0.5, 0.5], ["Rh", "4g", 0, 0.2542, 0]], "relaxed_in": "r²SCAN", "starting_structure": "a calculated one from the Alexandria database"}, "ground_state": {"method": "r²SCAN", "program": "our DFT code", "energy_above_hull_meV_per_atom": 52, "magnetic_order": "antiferromagnetic"}, "repeats": [{"of": "an analysis of altermagnetism", "report": ["It gave no result. It was stopped before it finished."], "run_times": {"this_calculation": ["VASP, r²SCAN single point (20 atoms, 12 k-points, spin-polarised, light settings): 41 min on 16 vCPUs (AMD EPYC).", "VASP, r²SCAN single point, unfinished (20 atoms, 105 k-points, spin-polarised): 6.0 h on 16 vCPUs (AMD EPYC).", "Together these used 107 vCPU-hours."]}}], "notes_on_the_results": {"notes": ["It isn't an altermagnet, since a translation takes one spin's atoms to the other's, which makes the two spins' bands the same at every k-point. None of the orders that were searched is one.", "The remaining notes are on the crystal's structure and ground state.", "In its magnetic order, a distortion shifts atoms by up to 0.01 Å, which is averaged out in the structure that is given."]}}